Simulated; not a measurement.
{"formula": "K2HoPuO6", "space_group": "Fm-3m", "property": "magnetic ground state among collinear orders", "method": {"name": "r²SCAN", "program": "our DFT code", "known_error": "On compounds of Ce, Yb and the actinides in our tests, it told rightly whether a magnet has a net moment or is an antiferromagnet in 29 of 41, and gave moments to 30 of 43 that have no magnetic order."}, "notes": ["The moments are spins alone, and a site's is that within a sphere whose radius is about 0.4 of its atom's shortest bond.", "The values with spin–orbit coupling rest on a further run, with no atom moved and the spins started along c. All the others leave it out. That run, and the one without it on the same k-points, are VASP's in r²SCAN, since our DFT code can't add it with our PAW files that hold 4f electrons in the core. VASP's hold them there too. A small change in an actinide's spin doesn't show that the coupling matters little.", "Ho is calculated as trivalent, with its 4f electrons held in the core, so their moment and levels are left out. Its PAW file is pslibrary's, regenerated with an added f projector that was set by agreement with VASP.", "A partly filled 5f shell has several states in r²SCAN, and a calculation can end in one that is up to 0.1 eV per atom above the lowest, with another gap and another ranking of the magnetic orders.", "The moments on plutonium are the spins alone, without the orbital moment, which opposes the spin and is usually as large or larger. The real moments on plutonium, and their order, may be quite different, or they may vanish.", "r²SCAN puts the filled 5f levels of plutonium too high and the empty ones too low, so the real gap may be much wider than r²SCAN's, as it was by 1.5 to 2 eV in our tests of three dioxides.", "With spin–orbit coupling a gap in r²SCAN is usually too narrow, so it needn't be nearer the real one than the gap without.", "The ground state's values with spin–orbit coupling are our DFT code's without it, plus the changes that VASP finds in r²SCAN, since our DFT code can't add it with our PAW files that hold 4f electrons in the core."], "caution": "Some of these results are doubtful; see the notes after them.", "structure": {"cell": {"a": 8.457}, "sites": [["K", "8c", 0.25, 0.25, 0.25], ["Ho", "4a", 0, 0, 0], ["Pu", "4b", 0.5, 0.5, 0.5], ["O", "24e", 0.2634, 0, 0]], "relaxed_in": "r²SCAN", "starting_structure": "a calculated one from the Alexandria database"}, "values": {"magnetic_order_without_4f_moments": "antiferromagnetic", "kind_of_order_is_decided_in_this_method": true, "net_moment_without_4f_moments_μB_per_formula_unit": 0.0, "site_moments_without_4f_moments_μB": {"Pu": [1.17, -1.17], "O": [0.06, -0.06]}, "with_spin_orbit": {"sizes_of_spin_moments_without_4f_moments_μB": {"Pu": 1.09}}, "without_it_on_the_same_k_points": {"sizes_of_spin_moments_without_4f_moments_μB": {"Pu": 1.15}}, "list_of_orders": [{"order": "the ground state's order (spins opposed in half of the Pu–Pu pairs at 5.98 Å)", "energy_meV_per_magnetic_atom": -3.4}, {"order": "parallel spins", "energy_meV_per_magnetic_atom": 0}, {"order": "spins opposed in 2/3 of the Pu–Pu pairs at 5.98 Å", "energy_meV_per_magnetic_atom": 0.1}, {"order": "no moments", "energy_meV_per_magnetic_atom": 700}]}, "ground_state": {"method": "r²SCAN", "program": "our DFT code", "energy_above_hull_meV_per_atom": 0}, "notes_on_the_results": {"notes": ["By their coarse meshes of k-points, the list's energies can be several meV off.", "Spins are opposed in half of the Pu–Pu pairs at 5.98 Å and in all at 8.46 Å. The spins form alternating (111) layers, 4.9 Å apart.", "This is the lowest state found from four collinear starts. The list's distances and energies, per Pu, are from rougher runs with fewer k-points, on the structure relaxed from parallel spins. With the full k-points, and relaxed only where that promised a gain, this state lies 3.5 meV per Pu below parallel spins. Relaxing this order promised next to no gain, so its structure is the one to which the parallel start relaxed. In the list, the state at +700 is a metal.", "The ground state's band edges weren't searched for again with spin–orbit coupling, so its gap with that may be too wide."]}}